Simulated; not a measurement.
{"formula": "RbMgMnBr5", "space_group": "C2/c", "property": "band gap", "method": {"name": "HSE06, without phonons or spin–orbit coupling", "program": "dft"}, "notes": ["Whether the gap is direct is judged in the zone of the magnetic cell, which is twice as large as the crystal's primitive cell and folds its bands.", "Excitations within a partly filled d shell can absorb light far below this gap.", "The remaining notes are on the crystal's structure and ground state.", "r²SCAN+U+rVV10 can choose the wrong magnetic order, or give one to a crystal that really has none."], "values": {"band_gap_eV": 4.83, "gap_type": "direct", "least_direct_gap_eV": 4.83, "sizes_of_the_largest_moments_within_atomic_spheres_μB": {"Mn": 4.43}}, "structure": {"cell": {"a": 9.1, "b": 12.28, "c": 9.676, "beta": 110.63}, "sites": [["Rb", "4e", 0, 0.3466, 0.25], ["Mg", "4a", 0, 0, 0], ["Mn", "4e", 0, 0.6857, 0.25], ["Br", "4e", 0, 0.0711, 0.25], ["Br", "8f", 0.115, 0.1985, 0.601], ["Br", "8f", 0.1932, 0.4289, 0.9494]], "relaxed_in": "r²SCAN+U+rVV10 (U = 1.7 eV on Mn)", "starting_structure": "a calculated one from the Alexandria database"}, "ground_state": {"method": "r²SCAN+U+rVV10", "program": "dft", "energy_above_hull_meV_per_atom": 59, "band_gap_eV": 4.25, "magnetic_order": "antiferromagnetic"}, "notes_on_the_results": {"on_the_method": {"known_error": "We have no test on such salts of divalent manganese, and in our tests on ten ionic halides without moments, to which it gave 4 to 6 eV, HSE06 was 1.1 to 2.6 eV narrower than the measured band gap."}}, "run_times": {"this_property": ["HSE06 single point with band energies (32 atoms, 6 k-points, bands at 6 k-points, spin-polarised): 99 s on 32 vCPUs (Intel Xeon)."]}}